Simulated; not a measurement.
{"formula": "Ba6AsTe2Br3", "space_group": "C2/m", "property": "electric field gradients and quadrupole couplings", "method": {"name": "r²SCAN+rVV10", "program": "dft", "known_error": "In our tests on 74 crystals, 83 quadrupole couplings of various elements lay typically 10% from the measured ones, and within 25% four times in five, though small ones can be far off."}, "notes": ["The gradients are for atoms at rest. Vzz is the tensor's principal value of largest size. A coupling is the size of eQVzz/h, for the isotope's tabulated quadrupole moment Q (Stone, IAEA, INDC(NDS)-0833, 2021). A site's number counts its element's sites in the structure's order.", "Spin–orbit coupling is left out, which can move the gradients at and beside Te. In our tests it moved some heavy elements' by next to nothing, and Bi's in Bi₂Se₃ by over half."], "caution": "Some of these results are doubtful; see the notes after them.", "values": {"sites": {"Ba1": {"Vzz_1e21_V_per_m2": 3.28, "asymmetry": 0.89, "isotope": "137Ba", "quadrupole_coupling_size_MHz": 18.7, "highest_NQR_line_MHz": 10.5}, "Ba2": {"Vzz_1e21_V_per_m2": 3.03, "asymmetry": 0.96, "isotope": "137Ba", "quadrupole_coupling_size_MHz": 17.3, "highest_NQR_line_MHz": 9.9}, "As": {"Vzz_1e21_V_per_m2": 2.2, "asymmetry": 0.09, "isotope": "75As", "quadrupole_coupling_size_MHz": 16.6, "highest_NQR_line_MHz": 8.29}, "Te": {"Vzz_1e21_V_per_m2": 3.81, "asymmetry": 0.0}, "Br1": {"Vzz_1e21_V_per_m2": -3.01, "asymmetry": 0.5, "Vzz_axis": "at 52° to its shortest bond (to Ba)", "isotope": "79Br", "quadrupole_coupling_size_MHz": 22.5, "highest_NQR_line_MHz": 11.7}, "Br2": {"Vzz_1e21_V_per_m2": -2.99, "asymmetry": 0.25, "Vzz_axis": "at 51° to its shortest bond (to Ba)", "isotope": "79Br", "quadrupole_coupling_size_MHz": 22.3, "highest_NQR_line_MHz": 11.3}}}, "structure": {"cell": {"a": 8.394, "b": 14.513, "c": 8.088, "beta": 110.18}, "sites": [["Ba", "4i", 0.2353, 0, 0.758], ["Ba", "8j", 0.2384, 0.1581, 0.2407], ["As", "2a", 0, 0, 0], ["Te", "4g", 0, 0.3338, 0], ["Br", "2d", 0, 0.5, 0.5], ["Br", "4h", 0, 0.1712, 0.5]], "relaxed_in": "r²SCAN+rVV10", "starting_structure": "a calculated one from the Alexandria database"}, "ground_state": {"method": "r²SCAN+rVV10", "program": "dft", "energy_above_hull_meV_per_atom": 7, "magnetic_order": "none"}, "notes_on_the_results": {"notes": ["By Löwdin's projections, Br1's p orbital along the axis of Vzz holds 1.80 electrons, and the two across it 1.79 each on average; Br2's p orbital along the axis of Vzz holds 1.80 electrons, and the two across it 1.79 each on average. These counts move charge from anions to cations, so they compare only between sites with like neighbours, and to about 0.03 electron. In our tests an imbalance of under 0.2 electron followed the gradient poorly.", "At Ba1, Ba2, As and Te, a coarser mesh of k-points may change the gradient by up to a quarter, or by 0.04 × 10²¹ V/m² where it is small.", "Where the asymmetry is near 1, Vzz's sign and axis say little."]}, "run_times": {"this_property": ["r²SCAN+rVV10 single point with electric field gradients, 2 runs (12 atoms): 14 s (6×6×6 k-mesh) and 35 s (8×8×8 k-mesh) on 16 vCPUs.", "r²SCAN+rVV10 single point (12 atoms, 6×6×6 k-mesh): 65 s on 16 vCPUs (Intel Xeon).", "Together these used 30 vCPU-minutes."]}}